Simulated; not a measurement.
{"formula": "Cs5I4Cl", "space_group": "Immm", "property": "relaxed structure and formation energy", "method": {"name": "r²SCAN+rVV10", "program": "dft"}, "notes": ["A learned potential took the relaxation's first steps, and DFT finished it. No distortion of lower symmetry was looked for, except any that an order of spins or orbitals brings, so the crystal may be unstable against one.", "The values with spin–orbit coupling rest on a further run, with no atom moved. All the others leave it out.", "The hull is built from a list of measured and predicted phases of these elements, in the same method. Most of those were relaxed by a learned potential and then loosely by DFT, which in a few left the potential's cell as it was.", "A label such as Cs1 counts that element's sites, in the structure's order.", "The formation energy is relative to bcc Cs, solid I₂ and Cl₂ molecules.", "Our list of phases has no other structure of this formula, so none was compared.", "The gap of a halide in r²SCAN+rVV10 is typically 25 to 35% too narrow, by our tests.", "With spin–orbit coupling a gap in r²SCAN+rVV10 is usually too narrow, so it needn't be nearer the real one than the gap without."], "structure": {"cell": {"a": 5.295, "b": 7.551, "c": 26.643}, "sites": [["Cs", "2a", 0, 0, 0], ["Cs", "4i", 0, 0, 0.2043], ["Cs", "4i", 0, 0, 0.4133], ["I", "4j", 0.5, 0, 0.101], ["I", "4j", 0.5, 0, 0.3081], ["Cl", "2d", 0.5, 0, 0.5]], "relaxed_in": "r²SCAN+rVV10", "before_relaxation": {"source": "a calculated one from the Alexandria database", "space_group": "Immm", "cell": {"a": 5.375, "b": 7.73, "c": 27.493}, "sites": [["Cs", "2a", 0, 0, 0], ["Cs", "4i", 0, 0, 0.2022], ["Cs", "4i", 0, 0, 0.4119], ["I", "4j", 0.5, 0, 0.0997], ["I", "4j", 0.5, 0, 0.3056], ["Cl", "2d", 0.5, 0, 0.5]]}}, "values": {"formation_energy_eV_per_atom": -1.857, "energy_above_hull_meV_per_atom": 53, "cohesive_energy_eV_per_atom": 2.96, "band_gap_eV": 4.41, "gap_is_direct": true, "least_direct_gap_eV": 4.41, "density_g_per_cm3": 3.76, "volume_Å3_per_atom": 53.26, "magnetic_order": "none", "formation_energy_with_spin_orbit_eV_per_atom": -1.847, "band_gap_with_spin_orbit_eV": 4.12, "least_direct_gap_with_spin_orbit_eV": 4.12, "dimensions_of_bonding": 3, "is_polar": false, "nearest_neighbours_Å": {"Cs–Cl": 3.51, "Cs–I": 3.78}, "neighbours": {"Cs1": "4 I at 3.78 Å and 2 Cl at 3.78 Å [CsI₄Cl₂ octahedron]", "Cs2": "6 I (2 at 3.79, 2 at 3.82 and 2 at 3.83 Å) [CsI₆ octahedron, angles 86 to 94°]", "Cs3": "2 Cl at 3.51 Å and 4 I (2 at 3.79 and 2 at 3.85 Å) [CsCl₂I₄ octahedron, angles 86 to 98°]", "I1": "6 Cs (2 at 3.78, 2 at 3.79 and 2 at 3.82 Å)", "I2": "6 Cs (2 at 3.79, 2 at 3.83 and 2 at 3.85 Å)", "Cl": "6 Cs (4 at 3.51 and 2 at 3.78 Å)"}, "lowest_mixture_of_other_formulas": [{"formula": "CsI", "space_group": "Pm-3m", "share_of_atoms": 0.8, "formation_energy_eV_per_atom": -1.802, "structure_is_from": "the Materials Project"}, {"formula": "CsCl", "space_group": "Pm-3m", "share_of_atoms": 0.2, "formation_energy_eV_per_atom": -2.341, "structure_is_from": "the Materials Project"}], "energy_above_that_mixture_meV_per_atom": 53}, "notes_on_the_results": {"notes": ["The relaxed crystal is itself among the listed phases, one from Alexandria.", "No moments survive from a start with parallel spins.", "The band gap is direct, at Γ."], "on_the_method": {"known_error": "On compounds with a large volume per atom in our tests, it missed measured formation enthalpies by 0.06 eV per atom and volumes by 1.7% on average. Its competing phases and elements may have used any of our builds. Put on one zero, their energies agreed within 0.13 meV per atom in nine of ten, but about one magnetic run in fifty ended in another state."}}, "run_times": {"relaxation_and_ground_state": ["The learned potential PET-MAD, first guess at the structure, which DFT may not use (10 atoms): 10 s on 4 vCPUs (AMD EPYC).", "r²SCAN+rVV10 single point, 2 runs (10 atoms, 15 k-points): 13 s (spin-polarised) and 13 s on 4 vCPUs (Intel Xeon).", "r²SCAN+rVV10 relaxation (10 atoms, 15 k-points, 6 steps): 17 s on 4 vCPUs (Intel Xeon).", "r²SCAN+rVV10 relaxation (10 atoms, 80 k-points, 2 steps): 11 s on 16 vCPUs (Intel Xeon).", "r²SCAN+rVV10 single point with band energies (10 atoms, 25 k-points, bands at 38 k-points): 11 s on 16 vCPUs (Intel Xeon).", "r²SCAN+rVV10 single point with band energies (10 atoms, 25 k-points, bands at 4 k-points): 19 s on 4 vCPUs (Intel Xeon).", "r²SCAN+rVV10+SOC single point with band energies, 2 runs (10 atoms, 15 k-points): 15 s (bands at 7 k-points) and 22 s (with a search for the band edges over many further k-points) on 16 vCPUs (Intel Xeon).", "Together these used 21 vCPU-minutes."]}}